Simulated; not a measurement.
{"material": "TaPd3", "structure_type": "space group I4/mmm", "space_group": "I4/mmm (139)", "method": "Plane-wave PAW DFT, on a perfect, fully ordered crystal. r²SCAN, PBEsol and RPBE each relaxed it at 0 K within its space group, and searched its primitive cell for a lower electronic or magnetic state. Each keeps its own lattice. The main method is r²SCAN, whose lattice and moments any further method takes, with no such search. Spin–orbit coupling is left out unless it's named. The linearised Boltzmann equation was solved with harmonic phonons and their couplings from density-functional perturbation theory. It leaves out thermal expansion, anharmonicity, defects, and scattering by other electrons or by spins. A mean resistivity is that of the mean conductivity. A mean free path is the Fermi surface's ρλ over the resistivity, unless it's weighted by the current.", "lab_check": "This method missed its lab check. At room temperature the main method differed from the measured phonon-limited resistivities of 10 compounds by a factor of 1.6 on average (7 too low). Studies of one compound can differ by 70%. It differed from 16 less certain values, most of which include defects' resistance, by a factor of 1.9 on average (15 too low).", "conventional_cell_by_method": {"r²SCAN": {"a_A": 3.8958, "c_A": 8.0083}, "PBEsol": {"a_A": 3.8757, "c_A": 7.9563}, "RPBE": {"a_A": 3.9539, "c_A": 8.1225}}, "primitive_cell_in_r²SCAN": {"vectors_A": [[-1.9479, 1.9479, 4.0042], [1.9479, -1.9479, 4.0042], [1.9479, 1.9479, -4.0042]], "fractional_sites": [["Ta", 0.0, 0.0, 0.0], ["Pd", 0.5, 0.5, 0.0], ["Pd", 0.75, 0.25, 0.5], ["Pd", 0.25, 0.75, 0.5]]}, "by_method": {"r²SCAN": {"resistivity_uohm_cm": {"295 K": {"along a": 8.87, "along c": 12.3, "mean": 9.78}, "373 K": {"along a": 11.4, "along c": 15.8, "mean": 12.6}, "673 K": {"along a": 21.2, "along c": 29.6, "mean": 23.4}}, "at_295_K": {"mean_free_path_nm": {"along a": 15.6, "along c": 14.5}, "current_weighted_mean_free_path_nm": {"along a": 16.3, "along c": 16.2}}, "on_the_0_K_Fermi_surface": {"electron_phonon_coupling": 0.182, "transport_coupling": {"along a": 0.187, "along c": 0.183}, "log_mean_phonon_meV": 15.3, "squared_plasma_energy_eV2": {"along a": 23.0, "along c": 16.5}}}, "PBEsol": {"resistivity_uohm_cm": {"295 K": {"along a": 8.7, "along c": 11.7, "mean": 9.5}, "373 K": {"along a": 11.2, "along c": 15.0, "mean": 12.3}, "673 K": {"along a": 21.0, "along c": 28.3, "mean": 23.0}}, "at_295_K": {"mean_free_path_nm": {"along a": 16.0, "along c": 14.8}, "current_weighted_mean_free_path_nm": {"along a": 16.7, "along c": 16.4}}, "on_the_0_K_Fermi_surface": {"electron_phonon_coupling": 0.17, "transport_coupling": {"along a": 0.174, "along c": 0.172}, "log_mean_phonon_meV": 16.0, "squared_plasma_energy_eV2": {"along a": 21.8, "along c": 16.3}}}, "RPBE": {"resistivity_uohm_cm": {"295 K": {"along a": 9.69, "along c": 14.1, "mean": 10.8}, "373 K": {"along a": 12.4, "along c": 18.1, "mean": 13.9}, "673 K": {"along a": 23.2, "along c": 33.7, "mean": 25.9}}, "at_295_K": {"mean_free_path_nm": {"along a": 14.5, "along c": 13.4}, "current_weighted_mean_free_path_nm": {"along a": 15.2, "along c": 15.1}}, "on_the_0_K_Fermi_surface": {"electron_phonon_coupling": 0.181, "transport_coupling": {"along a": 0.185, "along c": 0.183}, "log_mean_phonon_meV": 14.3, "squared_plasma_energy_eV2": {"along a": 20.9, "along c": 14.5}}}, "r²SCAN with spin–orbit coupling": {"resistivity_uohm_cm": {"295 K": {"along a": 9.25, "along c": 13.4, "mean": 10.3}, "373 K": {"along a": 11.9, "along c": 17.2, "mean": 13.2}, "673 K": {"along a": 22.0, "along c": 31.8, "mean": 24.5}}, "at_295_K": {"mean_free_path_nm": {"along a": 15.1, "along c": 14.0}, "current_weighted_mean_free_path_nm": {"along a": 15.8, "along c": 15.6}}, "on_the_0_K_Fermi_surface": {"electron_phonon_coupling": 0.184, "transport_coupling": {"along a": 0.19, "along c": 0.186}, "log_mean_phonon_meV": 15.3, "squared_plasma_energy_eV2": {"along a": 22.3, "along c": 15.4}}}}, "mean_resistivity_at_295_K": {"range_across_methods_as_percent_of_their_mean": 13.0, "over_copper's_in_the_same_functional": {"r²SCAN": 5.9, "PBEsol": 5.86, "RPBE": 5.8, "r²SCAN with spin–orbit coupling": 6.22}}, "convergence_in_r²SCAN_at_295_K": {"meshes": {"electrons": [20, 20, 20], "phonons": [4, 4, 4], "scattering": [16, 16, 16]}, "compared_with": {"electrons": [30, 30, 30], "phonons": [6, 6, 6], "scattering": [24, 24, 24]}, "largest_change_of_the_resistivity_along_an_axis_percent": 0.0}, "run_times": ["r²SCAN relaxation of the crystal, with a search for lower electronic states, in the DFT code (4 atoms): 297 s on 32 vCPUs (Intel Xeon).", "PBEsol relaxation of the crystal, with a search for lower electronic states, in the DFT code (4 atoms): 223 s on 32 vCPUs (AMD EPYC 9755).", "RPBE relaxation of the crystal, with a search for lower electronic states, in the DFT code (4 atoms): 251 s on 32 vCPUs (AMD EPYC).", "r²SCAN phonons and phonon-limited resistivity, in the DFT code, 3 runs (4 atoms): 2,197 to 6,848 s each on 32 vCPUs (AMD EPYC 9755, Intel Xeon).", "PBEsol phonons and phonon-limited resistivity, in the DFT code, 2 runs (4 atoms): 810 to 1,325 s each on 32 vCPUs (AMD EPYC, AMD EPYC 9755).", "RPBE phonons and phonon-limited resistivity, in the DFT code, 2 runs (4 atoms): 1,154 to 1,225 s each on 32 vCPUs (Intel Xeon).", "r²SCAN with spin–orbit coupling phonons and phonon-limited resistivity, in the DFT code, 2 runs (4 atoms): 13,148 to 15,611 s each on 32 vCPUs (AMD EPYC, Intel Xeon)."]}